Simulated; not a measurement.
{"formula": "ZrNb(PO4)3", "space_group": "R3c", "property": "lattice thermal conductivity", "of": {"temperature_K": 300}, "method": {"name": "the phonons' Boltzmann equation with three-phonon, four-phonon and isotope scattering, and wave-like tunnelling between branches, on forces from r²SCAN", "program": "The DFT code, and phono3py 4.13, with our own scripts for the force constants, the four-phonon rates and the isotopes' scattering", "known_error": "In our test of r²SCAN near 300 K on 44 crystals that are bonded in three dimensions, it lay typically 13% above single crystals' measured values and 50% above polycrystals', and one in ten was off by a factor of 2. Our first tests had four-phonon rates from the quartic constants alone. With this record's method, on r²SCAN's or r²SCAN+rVV10's forces from the DFT code, 68 crystals' conductivities near 300 K lay a median of 12% above their measured values, and missed them by a factor of 1.3 on average. Most of those have no molecular ion."}, "notes": ["The crystal is taken as perfectly ordered, and any mixing of its elements on one kind of site, as in a solid solution, would usually lower the conductivity, and greatly if their masses differ widely.", "The conductivity is a mean over directions, for the perfect lattice as it is at 0 K, whether or not that survives to this temperature.", "The force constants were fitted to the forces in 48 randomly displaced supercells, with Born charges found by perturbation theory with r²SCAN.", "The strongest bonds set the cubic forces' share, which says little of a loosely held atom.", "The carriers' medians are weighted by the heat that each mode carries, and that of the free path needn't be the product of the other two. These medians follow whichever modes still carry the heat, so more scattering can raise them.", "Branches are counted from the lowest at each wavevector.", "The phonons' mesh has 225 wavevectors, and a listed mode's share of the heat is that of all its equivalent wavevectors together. The modes nearest Γ also stand for the longer waves that the mesh misses, so their shares, and those of the lowest frequencies, depend on the mesh. The four-phonon rates are sampled at random, so the lifetime and share of a mode that is scattered mostly that way can be far off.", "Tunnelling between branches is in the conductivity, and is left out of the shares of the heat and of the medians.", "An element's sites are numbered in the order in which the structure lists them.", "Wavevectors q are in the reciprocal axes of the conventional cell.", "The remaining notes are on the crystal's structure and ground state.", "In a wide-gap oxide of Ti, V, Nb, Ta, Mo or W, the gap in r²SCAN is typically 0 to 15% below the measured edge of absorption, by our tests."], "values": {"conductivity_W_per_m_K": 1.6, "conductivity_by_axis_W_per_m_K": {"a": 1.7, "b": 1.7, "c": 1.4}, "isotopically_pure_conductivity_W_per_m_K": 1.6, "conductivity_in_100_nm_grains_W_per_m_K": 1.5, "conductivity_by_axis_within_one_100_nm_grain_W_per_m_K": {"a": 1.6, "b": 1.6, "c": 1.4}, "frequency_below_which_heat_is_carried_in_100_nm_grains_cm-1": {"50%": 100, "90%": 285}, "percent_of_heat_by_the_lowest_three_branches_in_100_nm_grains": 30, "lattice_thermal_diffusivity_mm2_per_s": 0.89, "isochoric_heat_capacity_MJ_per_m3_K": 1.81, "heat_carriers": {"median_free_path_nm": null, "median_speed_km_per_s": 2.4, "median_lifetime_ps": null, "percent_of_heat_capacity_that_carries_half_the_heat": null}, "frequency_below_which_heat_is_carried_cm-1": {"50%": 88, "90%": 267}, "percent_of_heat_by_frequency_cm-1": {"0 to 50": 29, "50 to 100": 24, "100 to 150": 20, "150 to 200": 8, "200 to 250": 7, "250 to 300": 3, "300 to 350": 2, "350 to 400": 2, "over 400": 4}, "percent_of_heat_by_branch": {"1": 17, "2": 13, "3": 3, "4": 2, "5": 4, "6": 9, "7 to 102": 51}, "modes_that_carry_the_most_heat": [{"branch": 1, "at": "q = (0, 1/5, 1/3)", "equivalent_wavevectors": 6, "frequency_cm-1": 30, "speed_km_per_s": 4.3, "lifetime_ps": null, "percent_of_heat": null}, {"branch": 2, "at": "q = (1/5, 0, 0)", "equivalent_wavevectors": 6, "frequency_cm-1": 36, "speed_km_per_s": 4.0, "lifetime_ps": null, "percent_of_heat": null}, {"branch": 6, "at": "q = (1/5, 0, 0)", "equivalent_wavevectors": 6, "frequency_cm-1": 69, "speed_km_per_s": 6.9, "lifetime_ps": null, "percent_of_heat": null}, {"branch": 1, "at": "q = (1/5, 0, 1/3)", "equivalent_wavevectors": 6, "frequency_cm-1": 35, "speed_km_per_s": 4.1, "lifetime_ps": null, "percent_of_heat": null}, {"branch": 1, "at": "q = (1/5, 0, 0)", "equivalent_wavevectors": 6, "frequency_cm-1": 34, "speed_km_per_s": 3.6, "lifetime_ps": null, "percent_of_heat": null}, {"branch": 2, "at": "q = (0, 1/5, 1/3)", "equivalent_wavevectors": 6, "frequency_cm-1": 34, "speed_km_per_s": 3.2, "lifetime_ps": null, "percent_of_heat": null}, {"branch": 6, "at": "q = (0, 1/5, 1/3)", "equivalent_wavevectors": 6, "frequency_cm-1": 78, "speed_km_per_s": 5.7, "lifetime_ps": null, "percent_of_heat": null}, {"branch": 1, "at": "q = (1/5, 0, 2/3)", "equivalent_wavevectors": 6, "frequency_cm-1": 33, "speed_km_per_s": 3.6, "lifetime_ps": null, "percent_of_heat": null}], "heat_capacity_weighted_anharmonic_linewidth_percent_of_frequency": 3.5, "cubic_forces_at_classical_thermal_displacements_percent_of_harmonic": 13, "four_phonon_percent_of_heat_carrying_phonons_scattering": 17, "tunnelling_percent_of_conductivity": 41}, "structure": {"cell": {"a": 8.811, "c": 22.519}, "sites": [["Zr", "6a", 0, 0, -0.0022], ["Nb", "6a", 0, 0, 0.2159], ["P", "18b", 0.0584, 0.3805, 0.2749], ["O", "18b", 0.0201, 0.1954, 0.5537], ["O", "18b", 0.0463, 0.2002, 0.2653], ["O", "18b", 0.1418, 0.458, 0.6182], ["O", "18b", 0.1755, 0.4663, 0.3299]], "relaxed_in": "r²SCAN", "starting_structure": "a calculated one from the Materials Project"}, "ground_state": {"method": "r²SCAN", "program": "dft", "energy_above_hull_meV_per_atom": 0, "magnetic_order": "none"}, "notes_on_the_results": {"notes": ["The isotopes' scattering is by Tamura's formula, with each atom's density of modes from our own sum over 9,803 wavevectors, in place of phono3py's widths.", "The four-phonon rates are our own sum of the golden rule. Beside the quartic constants, their amplitude has the cubic ones in second order, which cancel much of the quartic term where stiff bonds swing.", "Resonances, which the three-phonon rates already count, are subtracted from the four-phonon ones, and a rate that then falls below zero is set to zero.", "The mean conductivity may not be converged, since in the relaxation-time approximation it changes by 11% between a coarser mesh of phonons and this one.", "The conductivity along c may not be converged, since the mesh of phonons has no more wavevectors along c than the coarser one that checks it.", "The values along a and b are rough, since in the relaxation-time approximation they change by 21% between a coarser mesh of phonons and this one.", "In a piezoelectric crystal single modes' lifetimes are sensitive to the dynamical quadrupoles, which are left out. So the listed modes have no lifetimes or shares of the heat, and only the speed is given for the carriers.", "The conductivity would be 15% higher without four-phonon scattering, and unchanged in the relaxation-time approximation.", "Our own correction for the longest sound waves, which phono3py's mesh samples poorly, gives 7% of the conductivity.", "The grains' walls are taken to scatter every phonon. The conductivity in grains includes 0.67 W/(m K) of tunnelling, which was calculated again with the walls' scattering added to the modes' widths. The values by axis within one grain include tunnelling.", "Tunnelling isn't calculated again for the mean values without four-phonon scattering and with one isotope of each element, but is held at 0.66 W/(m K).", "By the fitted force constants, the lowest optical mode at Γ is 47 cm⁻¹, with 90% of its kinetic energy on O (36% on O1 and 30% on O4); and the lowest mode of the waves that double the cell, at q = (1/2, 0, 1/2), is 34 cm⁻¹, with 70% of its kinetic energy on O (21% on O1 and 17% on O3) and 17% on P. Under 40 cm⁻¹ the fit can be off by tens of cm⁻¹, and can hide a weak instability. A mode can be low because its atoms are heavy, so these shares needn't show which atom is held most loosely.", "A separate calculation of its harmonic spectrum, by frozen waves, found no imaginary mode at its own wavevectors."]}, "run_times": {"this_property": ["Drawing of randomly displaced supercells: 3 s on 4 vCPUs (AMD EPYC).", "r²SCAN single point, 52 runs: from 8 s (102 atoms, 2 k-points) to 62 s (170 atoms, 4 k-points) on 16 vCPUs (AMD EPYC), summing to 19 min.", "r²SCAN DFPT permittivity and Born charges with their ground state (34 atoms, 25 k-points, further k-points of its own for the field's response): 35 s on 16 vCPUs (AMD EPYC).", "phono3py and our own script, phonon Boltzmann transport with three-phonon scattering and randomly sampled four-phonon processes, after a fit of force constants to given forces (34 atoms, 225 three-phonon q-points): 14 min on 16 vCPUs (AMD EPYC).", "Together these used 8.9 vCPU-hours."]}}